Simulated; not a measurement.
{"material": "amorphous Ga₀.₇Ba₀.₃O₁.₃₅ on 4H-SiC", "family": "amorphous insulators on GaN and silicon carbide", "design": {"channel": "4H-SiC", "host": "Ga", "guest": "Ba", "share": 0.3, "nitrogen": 0}, "what": "one periodic stack of amorphous Ga₀.₇Ba₀.₃O₁.₃₅ and 4H-SiC(0001), with two interfaces", "formula": "Ba13Ga30C120H24O70Si120", "method": "Quenched from the melt with the learned potential PET-MAD, and partly relaxed in r²SCAN with the channel's inner planes held. The barriers use this stack's line-up, HSE06 edges for the channel, and dielectric-dependent PBE0 edges for the vibrating glass. The channel is two mirrored halves, whose backs are capped with hydrogen and face each other across a gap.", "check_against_measurements": {"summary": "Barriers for holes were compared with 18 photoemission values from three groups, mostly of simple oxides on GaN. A change of insulator within one group's values was 0.63 eV off, against 1.03 eV for predicting no change, but among the metal oxides alone it was hardly better than predicting no change. Barriers for electrons failed the same check (1.6 eV off, no better than no change), and oxynitrides, the interface's own dipole and the other properties are unchecked.", "properties": {"barrier for holes": {"bar": "missed, with an error in a change of 0.63 eV, where 0.5 was allowed and predicting no change gives 1.03", "least_change_taken_as_resolved": "0.65 eV"}}, "failed": {"barrier for electrons": "an error in a change of 1.63 eV, against a bar of 0.50 and 1.60 for predicting no change"}}, "known_limit": "Against 12 measured cases on GaN and SiC, ten of this method's conduction edges were within about 0.8 eV, as often high as low. MgO's was about 3 eV too low, and that of an oxide of Al and Ti 1.5 eV too high. So a change in the barrier for electrons between insulators was no better than predicting none.", "caveats": ["By our own rule, a cell is partly crystallised if its cations' strongest Bragg peak is over half a perfect crystal's. Glassy ones have 0.15 to 0.4 of it, and some lie between.", "The hybrid's gaps of these glasses can miss those of real films by about 2 eV either way. Silica's is 9.9 eV against a measured 8.9 (Afanas'ev and Stesmans, 2000), and MgO's barriers on GaN are 2.3 eV for holes and 0.1 for electrons, against a measured 1.2 and 2.8 (Supardan and colleagues, 2019)."], "quench_ps": 13.8, "partly_crystallised": false, "strongest_bragg_peak_of_the_cations": 0.207, "barriers_ev": {"electrons": -0.763, "holes": 2.691}, "r2scan_gap_at_one_k_point_ev": 1.789, "largest_force_left_ev_angstrom": 0.07, "structure_from_learned_potential": {"lattice_angstrom": [[9.228, 5.328, 0.0], [-9.228, 5.328, 0.0], [0.0, 0.0, 47.126]], "sites_fractional": [["Si", 0.0019, 0.5044, 0.5817], ["Si", 0.1684, 0.836, 0.5829], ["Si", 0.9986, 0.9985, 0.5814], ["Si", 0.1602, 0.3287, 0.5826], ["Si", 0.3289, 0.6666, 0.5813], ["Si", 0.3315, 0.1661, 0.5796], ["Si", 0.498, 0.498, 0.5818], ["Si", 0.6578, 0.8274, 0.5834], ["Si", 0.4994, 0.0016, 0.5815], ["Si", 0.6655, 0.3343, 0.5805], ["Si", 0.8327, 0.6692, 0.5839], ["Si", 0.8318, 0.1705, 0.581], ["C", 0.1665, 0.6694, 0.5679], ["C", 0.3334, 0.001, 0.5679], ["C", 0.1646, 0.1663, 0.5678], ["C", 0.3298, 0.4976, 0.5693], ["C", 0.4968, 0.8328, 0.5685], ["C", 0.4989, 0.3338, 0.5678], ["C", 0.664, 0.6655, 0.5689], ["C", 0.8284, 0.9979, 0.5699], ["C", 0.6656, 0.1678, 0.5677], ["C", 0.8328, 0.5017, 0.569], ["C", 0.9999, 0.833, 0.5688], ["C", 0.9995, 0.3348, 0.5682], ["Si", 0.1666, 0.6674, 0.5282], ["Si", 0.333, 0.9996, 0.5281], ["Si", 0.1661, 0.1666, 0.528], ["Si", 0.3325, 0.4994, 0.5286], ["Si", 0.4995, 0.8331, 0.5284], ["Si", 0.5, 0.3338, 0.5278], ["Si", 0.6664, 0.6667, 0.5287], ["Si", 0.8319, 0.999, 0.5288], ["Si", 0.6665, 0.1669, 0.5279], ["Si", 0.8334, 0.5008, 0.5286], ["Si", 0.9999, 0.8328, 0.5287], ["Si", 0.0002, 0.3337, 0.5282], ["C", 0.1667, 0.5, 0.5148], ["C", 0.3333, 0.8333, 0.5148], ["C", 0.1667, 1.0, 0.5148], ["C", 0.3333, 0.3333, 0.5148], ["C", 0.5, 0.6667, 0.5148], ["C", 0.5, 0.1667, 0.5148], ["C", 0.6667, 0.5, 0.5148], ["C", 0.8333, 0.8333, 0.5148], ["C", 0.6667, 1.0, 0.5148], ["C", 0.8333, 0.3333, 0.5148], ["C", 0.0, 0.6667, 0.5148], ["C", 0.0, 0.1667, 0.5148], ["Si", 0.1667, 0.5, 0.4747], ["Si", 0.3333, 0.8333, 0.4747], ["Si", 0.1667, 1.0, 0.4747], ["Si", 0.3333, 0.3333, 0.4747], ["Si", 0.5, 0.6667, 0.4747], ["Si", 0.5, 0.1667, 0.4747], ["Si", 0.6667, 0.5, 0.4747], ["Si", 0.8333, 0.8333, 0.4747], ["Si", 0.6667, 1.0, 0.4747], ["Si", 0.8333, 0.3333, 0.4747], ["Si", 0.0, 0.6667, 0.4747], ["Si", 0.0, 0.1667, 0.4747], ["C", 0.1667, 0.6667, 0.4613], ["C", 0.3333, 0.0, 0.4613], ["C", 0.1667, 0.1667, 0.4613], ["C", 0.3333, 0.5, 0.4613], ["C", 0.5, 0.8333, 0.4613], ["C", 0.5, 0.3333, 0.4613], ["C", 0.6667, 0.6667, 0.4613], ["C", 0.8333, 0.0, 0.4613], ["C", 0.6667, 0.1667, 0.4613], ["C", 0.8333, 0.5, 0.4613], ["C", 0.0, 0.8333, 0.4613], ["C", 0.0, 0.3333, 0.4613], ["Si", 0.1667, 0.6667, 0.4212], ["Si", 0.3333, 0.0, 0.4212], ["Si", 0.1667, 0.1667, 0.4212], ["Si", 0.3333, 0.5, 0.4212], ["Si", 0.5, 0.8333, 0.4212], ["Si", 0.5, 0.3333, 0.4212], ["Si", 0.6667, 0.6667, 0.4212], ["Si", 0.8333, 0.0, 0.4212], ["Si", 0.6667, 0.1667, 0.4212], ["Si", 0.8333, 0.5, 0.4212], ["Si", 0.0, 0.8333, 0.4212], ["Si", 0.0, 0.3333, 0.4212], ["C", 1.0, 0.5, 0.408], ["C", 0.1667, 0.8333, 0.408], ["C", 0.0, 0.0, 0.408], ["C", 0.1667, 0.3333, 0.408], ["C", 0.3333, 0.6667, 0.408], ["C", 0.3333, 0.1667, 0.408], ["C", 0.5, 0.5, 0.408], ["C", 0.6667, 0.8333, 0.408], ["C", 0.5, 1.0, 0.408], ["C", 0.6667, 0.3333, 0.408], ["C", 0.8333, 0.6667, 0.408], ["C", 0.8333, 0.1667, 0.408], ["Si", 1.0, 0.5, 0.3678], ["Si", 0.1667, 0.8333, 0.3678], ["Si", 0.0, 0.0, 0.3678], ["Si", 0.1667, 0.3333, 0.3678], ["Si", 0.3333, 0.6667, 0.3678], ["Si", 0.3333, 0.1667, 0.3678], ["Si", 0.5, 0.5, 0.3678], ["Si", 0.6667, 0.8333, 0.3678], ["Si", 0.5, 1.0, 0.3678], ["Si", 0.6667, 0.3333, 0.3678], ["Si", 0.8333, 0.6667, 0.3678], ["Si", 0.8333, 0.1667, 0.3678], ["C", 0.1667, 0.6667, 0.3544], ["C", 0.3333, 0.0, 0.3544], ["C", 0.1667, 0.1667, 0.3544], ["C", 0.3333, 0.5, 0.3544], ["C", 0.5, 0.8333, 0.3544], ["C", 0.5, 0.3333, 0.3544], ["C", 0.6667, 0.6667, 0.3544], ["C", 0.8333, 0.0, 0.3544], ["C", 0.6667, 0.1667, 0.3544], ["C", 0.8333, 0.5, 0.3544], ["C", 0.0, 0.8333, 0.3544], ["C", 0.0, 0.3333, 0.3544], ["H", 0.1667, 0.6667, 0.3317], ["H", 0.3333, 0.0, 0.3317], ["H", 0.1667, 0.1667, 0.3317], ["H", 0.3333, 0.5, 0.3317], ["H", 0.5, 0.8333, 0.3317], ["H", 0.5, 0.3333, 0.3317], ["H", 0.6667, 0.6667, 0.3317], ["H", 0.8333, 0.0, 0.3317], ["H", 0.6667, 0.1667, 0.3317], ["H", 0.8333, 0.5, 0.3317], ["H", 0.0, 0.8333, 0.3317], ["H", 0.0, 0.3333, 0.3317], ["Si", 0.0018, 0.5032, 0.0004], ["Si", 0.167, 0.834, 0.9988], ["Si", 0.0044, 0.0024, 0.0005], ["Si", 0.1665, 0.3338, 0.0003], ["Si", 0.3345, 0.6682, 0.9997], ["Si", 0.3362, 0.1696, 0.0002], ["Si", 0.501, 0.502, 0.9997], ["Si", 0.6698, 0.8371, 0.9995], ["Si", 0.5019, 0.0023, 0.0001], ["Si", 0.6699, 0.3376, 0.9999], ["Si", 0.8332, 0.6695, 0.9999], ["Si", 0.8347, 0.1716, 0.0006], ["C", 0.1689, 0.6695, 0.0132], ["C", 0.3331, 0.0001, 0.0129], ["C", 0.1694, 0.169, 0.0135], ["C", 0.3339, 0.5012, 0.0134], ["C", 0.502, 0.8351, 0.0126], ["C", 0.5025, 0.3366, 0.0133], ["C", 0.6672, 0.6693, 0.0128], ["C", 0.8357, 0.0031, 0.0134], ["C", 0.6676, 0.1694, 0.0136], ["C", 0.8349, 0.5034, 0.0133], ["C", 0.0016, 0.8344, 0.0131], ["C", 0.0015, 0.3365, 0.0135], ["Si", 0.1672, 0.6674, 0.0533], ["Si", 0.3329, 0.9996, 0.0531], ["Si", 0.1673, 0.1671, 0.0535], ["Si", 0.3334, 0.5001, 0.0533], ["Si", 0.5004, 0.8336, 0.0531], ["Si", 0.5005, 0.334, 0.0533], ["Si", 0.6668, 0.6671, 0.0532], ["Si", 0.8335, 0.0003, 0.0534], ["Si", 0.6667, 0.1671, 0.0534], ["Si", 0.8334, 0.5005, 0.0534], ["Si", 0.0005, 0.8334, 0.0533], ["Si", 0.0003, 0.334, 0.0535], ["C", 0.1667, 0.5, 0.0667], ["C", 0.3333, 0.8333, 0.0667], ["C", 0.1667, 1.0, 0.0667], ["C", 0.3333, 0.3333, 0.0667], ["C", 0.5, 0.6667, 0.0667], ["C", 0.5, 0.1667, 0.0667], ["C", 0.6667, 0.5, 0.0667], ["C", 0.8333, 0.8333, 0.0667], ["C", 0.6667, 1.0, 0.0667], ["C", 0.8333, 0.3333, 0.0667], ["C", 0.0, 0.6667, 0.0667], ["C", 0.0, 0.1667, 0.0667], ["Si", 0.1667, 0.5, 0.1069], ["Si", 0.3333, 0.8333, 0.1069], ["Si", 0.1667, 1.0, 0.1069], ["Si", 0.3333, 0.3333, 0.1069], ["Si", 0.5, 0.6667, 0.1069], ["Si", 0.5, 0.1667, 0.1069], ["Si", 0.6667, 0.5, 0.1069], ["Si", 0.8333, 0.8333, 0.1069], ["Si", 0.6667, 1.0, 0.1069], ["Si", 0.8333, 0.3333, 0.1069], ["Si", 0.0, 0.6667, 0.1069], ["Si", 0.0, 0.1667, 0.1069], ["C", 0.1667, 0.6667, 0.1202], ["C", 0.3333, 0.0, 0.1202], ["C", 0.1667, 0.1667, 0.1202], ["C", 0.3333, 0.5, 0.1202], ["C", 0.5, 0.8333, 0.1202], ["C", 0.5, 0.3333, 0.1202], ["C", 0.6667, 0.6667, 0.1202], ["C", 0.8333, 0.0, 0.1202], ["C", 0.6667, 0.1667, 0.1202], ["C", 0.8333, 0.5, 0.1202], ["C", 0.0, 0.8333, 0.1202], ["C", 0.0, 0.3333, 0.1202], ["Si", 0.1667, 0.6667, 0.1603], ["Si", 0.3333, 0.0, 0.1603], ["Si", 0.1667, 0.1667, 0.1603], ["Si", 0.3333, 0.5, 0.1603], ["Si", 0.5, 0.8333, 0.1603], ["Si", 0.5, 0.3333, 0.1603], ["Si", 0.6667, 0.6667, 0.1603], ["Si", 0.8333, 0.0, 0.1603], ["Si", 0.6667, 0.1667, 0.1603], ["Si", 0.8333, 0.5, 0.1603], ["Si", 0.0, 0.8333, 0.1603], ["Si", 0.0, 0.3333, 0.1603], ["C", 1.0, 0.5, 0.1735], ["C", 0.1667, 0.8333, 0.1735], ["C", 0.0, 0.0, 0.1735], ["C", 0.1667, 0.3333, 0.1735], ["C", 0.3333, 0.6667, 0.1735], ["C", 0.3333, 0.1667, 0.1735], ["C", 0.5, 0.5, 0.1735], ["C", 0.6667, 0.8333, 0.1735], ["C", 0.5, 1.0, 0.1735], ["C", 0.6667, 0.3333, 0.1735], ["C", 0.8333, 0.6667, 0.1735], ["C", 0.8333, 0.1667, 0.1735], ["Si", 1.0, 0.5, 0.2137], ["Si", 0.1667, 0.8333, 0.2137], ["Si", 0.0, 0.0, 0.2137], ["Si", 0.1667, 0.3333, 0.2137], ["Si", 0.3333, 0.6667, 0.2137], ["Si", 0.3333, 0.1667, 0.2137], ["Si", 0.5, 0.5, 0.2137], ["Si", 0.6667, 0.8333, 0.2137], ["Si", 0.5, 1.0, 0.2137], ["Si", 0.6667, 0.3333, 0.2137], ["Si", 0.8333, 0.6667, 0.2137], ["Si", 0.8333, 0.1667, 0.2137], ["C", 0.1667, 0.6667, 0.2271], ["C", 0.3333, 0.0, 0.2271], ["C", 0.1667, 0.1667, 0.2271], ["C", 0.3333, 0.5, 0.2271], ["C", 0.5, 0.8333, 0.2271], ["C", 0.5, 0.3333, 0.2271], ["C", 0.6667, 0.6667, 0.2271], ["C", 0.8333, 0.0, 0.2271], ["C", 0.6667, 0.1667, 0.2271], ["C", 0.8333, 0.5, 0.2271], ["C", 0.0, 0.8333, 0.2271], ["C", 0.0, 0.3333, 0.2271], ["H", 0.1667, 0.6667, 0.2498], ["H", 0.3333, 0.0, 0.2498], ["H", 0.1667, 0.1667, 0.2498], ["H", 0.3333, 0.5, 0.2498], ["H", 0.5, 0.8333, 0.2498], ["H", 0.5, 0.3333, 0.2498], ["H", 0.6667, 0.6667, 0.2498], ["H", 0.8333, 0.0, 0.2498], ["H", 0.6667, 0.1667, 0.2498], ["H", 0.8333, 0.5, 0.2498], ["H", 0.0, 0.8333, 0.2498], ["H", 0.0, 0.3333, 0.2498], ["O", 0.3254, 0.66, 0.6165], ["Ga", 0.747, 0.8695, 0.7801], ["O", 0.8261, 0.1881, 0.6159], ["Ga", 0.9683, 0.2448, 0.7784], ["O", 0.3164, 0.9672, 0.8227], ["Ga", 0.4791, 0.1066, 0.6934], ["O", 0.8225, 0.0122, 0.852], ["O", 0.5836, 0.2426, 0.6643], ["O", 0.8409, 0.1733, 0.9658], ["O", 0.2921, 0.1714, 0.8671], ["O", 0.1237, 0.6966, 0.6689], ["O", 0.183, 0.0147, 0.6651], ["Ga", 0.6821, 0.7112, 0.721], ["O", 0.3578, 0.3029, 0.6645], ["O", 0.1832, 0.8434, 0.6168], ["O", 0.8469, 0.7611, 0.8748], ["Ga", 0.8307, 0.188, 0.8396], ["Ga", 0.9676, 0.2445, 0.6457], ["O", 0.0624, 0.9581, 0.8312], ["O", 0.0572, 0.1624, 0.6669], ["O", 0.3359, 0.6624, 0.9648], ["Ga", 0.3412, 0.4387, 0.7492], ["O", 0.5696, 0.6264, 0.6709], ["O", 0.2803, 0.3602, 0.7124], ["O", 0.7552, 0.7374, 0.7577], ["Ga", 0.4949, 0.1372, 0.8125], ["O", 0.993, 0.2836, 0.818], ["O", 0.7572, 0.9176, 0.7134], ["Ba", 0.3626, 0.8464, 0.9211], ["O", 0.8108, 0.2197, 0.8785], ["O", 0.9025, 0.0592, 0.9151], ["O", 0.3656, 0.1468, 0.7167], ["O", 0.6507, 0.3255, 0.6158], ["Ga", 0.4894, 0.3148, 0.6365], ["Ga", 0.2129, 0.1609, 0.6936], ["Ba", 0.8381, 0.8635, 0.6576], ["O", 0.3471, 0.1724, 0.9657], ["O", 0.4959, 0.509, 0.9647], ["O", 0.8308, 0.6753, 0.6178], ["Ga", 0.5122, 0.1768, 0.9496], ["O", 0.636, 0.1108, 0.83], ["Ba", 0.8333, 0.5257, 0.6581], ["Ga", 0.7627, 0.0288, 0.889], ["O", 0.6858, 0.8503, 0.9643], ["O", 0.4965, 0.1221, 0.7732], ["O", 0.0128, 0.5141, 0.6158], ["O", 0.8107, 0.6732, 0.7029], ["Ga", 0.9357, 0.0467, 0.7325], ["O", 0.5279, 0.3137, 0.8233], ["Ga", 0.9866, 0.662, 0.9485], ["Ga", 0.1433, 0.9238, 0.7983], ["Ga", 0.1656, 0.1415, 0.6368], ["O", 0.447, 0.3708, 0.7663], ["O", 0.0055, 0.0077, 0.9658], ["Ga", 0.8723, 0.8725, 0.8436], ["Ga", 0.3772, 0.1807, 0.7553], ["O", 0.9981, 0.4047, 0.6645], ["O", 0.155, 0.8202, 0.9635], ["Ba", 0.272, 0.2946, 0.8191], ["O", 0.4726, 0.6303, 0.7358], ["O", 0.2503, 0.7151, 0.7493], ["O", 0.4912, 0.4864, 0.6175], ["O", 0.6678, 0.334, 0.9652], ["Ba", 0.0742, 0.7982, 0.7274], ["O", 0.4684, 0.1381, 0.9132], ["O", 0.0071, 0.0072, 0.6158], ["O", 0.0862, 0.0364, 0.7208], ["O", 0.7337, 0.7861, 0.8153], ["O", 0.1403, 0.3046, 0.6177], ["Ga", 0.3295, 0.4981, 0.9492], ["O", 0.9179, 0.2037, 0.7225], ["Ba", 0.6689, 0.6823, 0.9212], ["Ga", 0.7542, 0.0876, 0.7013], ["O", 0.8104, 0.2683, 0.773], ["Ba", 0.9943, 0.3663, 0.9215], ["Ba", 0.6215, 0.312, 0.8731], ["O", 0.6133, 0.1062, 0.7199], ["Ga", 0.4759, 0.6472, 0.6371], ["O", 0.9129, 0.0486, 0.7722], ["Ba", 0.7339, 0.5404, 0.7951], ["Ga", 0.2205, 0.9883, 0.8559], ["Ga", 0.2421, 0.8827, 0.6538], ["Ba", 0.1118, 0.4805, 0.7128], ["O", 0.4119, 0.944, 0.6732], ["O", 0.3019, 0.4667, 0.9121], ["O", 0.946, 0.6001, 0.912], ["Ga", 0.85, 0.0175, 0.9519], ["O", 0.3316, 0.1744, 0.6151], ["O", 0.1693, 0.3379, 0.9654], ["O", 0.0276, 0.7485, 0.7842], ["O", 0.5061, 0.01, 0.6159], ["O", 0.502, 0.0096, 0.9654], ["Ga", 0.394, 0.4744, 0.6823], ["Ba", 0.2106, 0.1624, 0.9193], ["Ga", 0.9705, 0.68, 0.8749], ["O", 0.158, 0.3796, 0.7669], ["O", 0.6012, 0.9172, 0.771], ["Ga", 0.1536, 0.5713, 0.6445], ["O", 0.8343, 0.6711, 0.9649], ["O", 1.0, 0.5107, 0.9657], ["Ga", 0.6471, 0.1417, 0.6383], ["O", 0.7621, 0.103, 0.6635], ["O", 0.304, 0.5606, 0.6642], ["O", 0.2198, 0.0919, 0.7788], ["O", 0.3864, 0.6512, 0.798], ["O", 0.909, 0.5479, 0.8465], ["Ba", 0.52, 0.828, 0.837], ["Ga", 0.4186, 0.7371, 0.7624], ["Ga", 0.65, 0.109, 0.7589], ["O", 0.634, 0.8055, 0.6182], ["O", 0.5905, 0.8675, 0.8949], ["O", 0.1662, 0.831, 0.8784], ["Ba", 0.1149, 0.5816, 0.8026]]}, "structure_after_r2scan": {"lattice_angstrom": [[9.228, 5.328, 0.0], [-9.228, 5.328, 0.0], [0.0, 0.0, 47.126]], "sites_fractional": [["Si", 0.0019, 0.5021, 0.5815], ["Si", 0.1684, 0.8341, 0.5826], ["Si", 0.9981, 0.9963, 0.581], ["Si", 0.1602, 0.3265, 0.5823], ["Si", 0.3291, 0.6649, 0.5813], ["Si", 0.3316, 0.1641, 0.5792], ["Si", 0.4981, 0.4963, 0.5817], ["Si", 0.6581, 0.8255, 0.5833], ["Si", 0.4994, 0.9996, 0.5814], ["Si", 0.6659, 0.333, 0.5803], ["Si", 0.8327, 0.6667, 0.5836], ["Si", 0.8321, 0.1687, 0.5807], ["C", 0.1665, 0.6676, 0.5679], ["C", 0.3335, 0.9992, 0.5678], ["C", 0.1645, 0.1643, 0.5677], ["C", 0.3299, 0.4961, 0.5694], ["C", 0.497, 0.8312, 0.5686], ["C", 0.4988, 0.3322, 0.5677], ["C", 0.6643, 0.6639, 0.5689], ["C", 0.8284, 0.9965, 0.5699], ["C", 0.6657, 0.1662, 0.5677], ["C", 0.8332, 0.5001, 0.5689], ["C", 0.9996, 0.8312, 0.5687], ["C", 0.9995, 0.333, 0.5681], ["Si", 0.1667, 0.6672, 0.5282], ["Si", 0.3331, 0.9993, 0.528], ["Si", 0.1661, 0.1662, 0.5279], ["Si", 0.3325, 0.4991, 0.5286], ["Si", 0.4995, 0.8328, 0.5284], ["Si", 0.5001, 0.3336, 0.5277], ["Si", 0.6664, 0.6663, 0.5287], ["Si", 0.8317, 0.9986, 0.5287], ["Si", 0.6665, 0.1666, 0.5279], ["Si", 0.8336, 0.5004, 0.5285], ["Si", 0.9999, 0.8324, 0.5286], ["Si", 0.0002, 0.3334, 0.5281], ["C", 0.1667, 0.5, 0.5148], ["C", 0.3333, 0.8333, 0.5148], ["C", 0.1667, 1.0, 0.5148], ["C", 0.3333, 0.3333, 0.5148], ["C", 0.5, 0.6667, 0.5148], ["C", 0.5, 0.1667, 0.5148], ["C", 0.6667, 0.5, 0.5148], ["C", 0.8333, 0.8333, 0.5148], ["C", 0.6667, 1.0, 0.5148], ["C", 0.8333, 0.3333, 0.5148], ["C", 0.0, 0.6667, 0.5148], ["C", 0.0, 0.1667, 0.5148], ["Si", 0.1667, 0.5, 0.4747], ["Si", 0.3333, 0.8333, 0.4747], ["Si", 0.1667, 1.0, 0.4747], ["Si", 0.3333, 0.3333, 0.4747], ["Si", 0.5, 0.6667, 0.4747], ["Si", 0.5, 0.1667, 0.4747], ["Si", 0.6667, 0.5, 0.4747], ["Si", 0.8333, 0.8333, 0.4747], ["Si", 0.6667, 1.0, 0.4747], ["Si", 0.8333, 0.3333, 0.4747], ["Si", 0.0, 0.6667, 0.4747], ["Si", 0.0, 0.1667, 0.4747], ["C", 0.1667, 0.6667, 0.4613], ["C", 0.3333, 0.0, 0.4613], ["C", 0.1667, 0.1667, 0.4613], ["C", 0.3333, 0.5, 0.4613], ["C", 0.5, 0.8333, 0.4613], ["C", 0.5, 0.3333, 0.4613], ["C", 0.6667, 0.6667, 0.4613], ["C", 0.8333, 0.0, 0.4613], ["C", 0.6667, 0.1667, 0.4613], ["C", 0.8333, 0.5, 0.4613], ["C", 0.0, 0.8333, 0.4613], ["C", 0.0, 0.3333, 0.4613], ["Si", 0.1667, 0.6667, 0.4212], ["Si", 0.3333, 0.0, 0.4212], ["Si", 0.1667, 0.1667, 0.4212], ["Si", 0.3333, 0.5, 0.4212], ["Si", 0.5, 0.8333, 0.4212], ["Si", 0.5, 0.3333, 0.4212], ["Si", 0.6667, 0.6667, 0.4212], ["Si", 0.8333, 0.0, 0.4212], ["Si", 0.6667, 0.1667, 0.4212], ["Si", 0.8333, 0.5, 0.4212], ["Si", 0.0, 0.8333, 0.4212], ["Si", 0.0, 0.3333, 0.4212], ["C", 1.0, 0.5, 0.408], ["C", 0.1667, 0.8333, 0.408], ["C", 0.0, 0.0, 0.408], ["C", 0.1667, 0.3333, 0.408], ["C", 0.3333, 0.6667, 0.408], ["C", 0.3333, 0.1667, 0.408], ["C", 0.5, 0.5, 0.408], ["C", 0.6667, 0.8333, 0.408], ["C", 0.5, 1.0, 0.408], ["C", 0.6667, 0.3333, 0.408], ["C", 0.8333, 0.6667, 0.408], ["C", 0.8333, 0.1667, 0.408], ["Si", 1.0, 0.5, 0.3678], ["Si", 0.1667, 0.8333, 0.3678], ["Si", 0.0, 0.0, 0.3678], ["Si", 0.1667, 0.3333, 0.3678], ["Si", 0.3333, 0.6667, 0.3678], ["Si", 0.3333, 0.1667, 0.3678], ["Si", 0.5, 0.5, 0.3678], ["Si", 0.6667, 0.8333, 0.3678], ["Si", 0.5, 1.0, 0.3678], ["Si", 0.6667, 0.3333, 0.3678], ["Si", 0.8333, 0.6667, 0.3678], ["Si", 0.8333, 0.1667, 0.3678], ["C", 0.1667, 0.6667, 0.3544], ["C", 0.3333, 0.0, 0.3544], ["C", 0.1667, 0.1667, 0.3544], ["C", 0.3333, 0.5, 0.3544], ["C", 0.5, 0.8333, 0.3544], ["C", 0.5, 0.3333, 0.3544], ["C", 0.6667, 0.6667, 0.3544], ["C", 0.8333, 0.0, 0.3544], ["C", 0.6667, 0.1667, 0.3544], ["C", 0.8333, 0.5, 0.3544], ["C", 0.0, 0.8333, 0.3544], ["C", 0.0, 0.3333, 0.3544], ["H", 0.1667, 0.6667, 0.3317], ["H", 0.3333, 0.0, 0.3317], ["H", 0.1667, 0.1667, 0.3317], ["H", 0.3333, 0.5, 0.3317], ["H", 0.5, 0.8333, 0.3317], ["H", 0.5, 0.3333, 0.3317], ["H", 0.6667, 0.6667, 0.3317], ["H", 0.8333, 0.0, 0.3317], ["H", 0.6667, 0.1667, 0.3317], ["H", 0.8333, 0.5, 0.3317], ["H", 0.0, 0.8333, 0.3317], ["H", 0.0, 0.3333, 0.3317], ["Si", 0.0012, 0.5016, 0.0005], ["Si", 0.1667, 0.8329, 0.9988], ["Si", 0.0041, 0.0012, 0.0005], ["Si", 0.1654, 0.3321, 0.0004], ["Si", 0.3336, 0.6668, 0.9996], ["Si", 0.3355, 0.1684, 0.0002], ["Si", 0.5003, 0.5007, 0.9995], ["Si", 0.6688, 0.8355, 0.9995], ["Si", 0.5011, 0.001, 0.0001], ["Si", 0.6693, 0.3365, 0.9998], ["Si", 0.8331, 0.6683, 1.0], ["Si", 0.8338, 0.1704, 0.0006], ["C", 0.1685, 0.6684, 0.0131], ["C", 0.3327, 0.9993, 0.0128], ["C", 0.1688, 0.1677, 0.0134], ["C", 0.3333, 0.5001, 0.0132], ["C", 0.5012, 0.8338, 0.0125], ["C", 0.502, 0.3358, 0.0132], ["C", 0.6667, 0.6679, 0.0126], ["C", 0.8352, 0.002, 0.0132], ["C", 0.6671, 0.1684, 0.0135], ["C", 0.8344, 0.5022, 0.0133], ["C", 0.0013, 0.8336, 0.0131], ["C", 0.0006, 0.3351, 0.0134], ["Si", 0.1672, 0.6672, 0.0532], ["Si", 0.3326, 0.9993, 0.0531], ["Si", 0.1672, 0.1668, 0.0534], ["Si", 0.3332, 0.4999, 0.0533], ["Si", 0.5002, 0.8333, 0.0531], ["Si", 0.5003, 0.3339, 0.0532], ["Si", 0.6666, 0.6667, 0.0531], ["Si", 0.8334, 0.0001, 0.0533], ["Si", 0.6666, 0.167, 0.0534], ["Si", 0.8332, 0.5002, 0.0533], ["Si", 0.0004, 0.8332, 0.0532], ["Si", 0.0001, 0.3337, 0.0535], ["C", 0.1667, 0.5, 0.0667], ["C", 0.3333, 0.8333, 0.0667], ["C", 0.1667, 1.0, 0.0667], ["C", 0.3333, 0.3333, 0.0667], ["C", 0.5, 0.6667, 0.0667], ["C", 0.5, 0.1667, 0.0667], ["C", 0.6667, 0.5, 0.0667], ["C", 0.8333, 0.8333, 0.0667], ["C", 0.6667, 1.0, 0.0667], ["C", 0.8333, 0.3333, 0.0667], ["C", 0.0, 0.6667, 0.0667], ["C", 0.0, 0.1667, 0.0667], ["Si", 0.1667, 0.5, 0.1069], ["Si", 0.3333, 0.8333, 0.1069], ["Si", 0.1667, 1.0, 0.1069], ["Si", 0.3333, 0.3333, 0.1069], ["Si", 0.5, 0.6667, 0.1069], ["Si", 0.5, 0.1667, 0.1069], ["Si", 0.6667, 0.5, 0.1069], ["Si", 0.8333, 0.8333, 0.1069], ["Si", 0.6667, 1.0, 0.1069], ["Si", 0.8333, 0.3333, 0.1069], ["Si", 0.0, 0.6667, 0.1069], ["Si", 0.0, 0.1667, 0.1069], ["C", 0.1667, 0.6667, 0.1202], ["C", 0.3333, 0.0, 0.1202], ["C", 0.1667, 0.1667, 0.1202], ["C", 0.3333, 0.5, 0.1202], ["C", 0.5, 0.8333, 0.1202], ["C", 0.5, 0.3333, 0.1202], ["C", 0.6667, 0.6667, 0.1202], ["C", 0.8333, 0.0, 0.1202], ["C", 0.6667, 0.1667, 0.1202], ["C", 0.8333, 0.5, 0.1202], ["C", 0.0, 0.8333, 0.1202], ["C", 0.0, 0.3333, 0.1202], ["Si", 0.1667, 0.6667, 0.1603], ["Si", 0.3333, 0.0, 0.1603], ["Si", 0.1667, 0.1667, 0.1603], ["Si", 0.3333, 0.5, 0.1603], ["Si", 0.5, 0.8333, 0.1603], ["Si", 0.5, 0.3333, 0.1603], ["Si", 0.6667, 0.6667, 0.1603], ["Si", 0.8333, 0.0, 0.1603], ["Si", 0.6667, 0.1667, 0.1603], ["Si", 0.8333, 0.5, 0.1603], ["Si", 0.0, 0.8333, 0.1603], ["Si", 0.0, 0.3333, 0.1603], ["C", 1.0, 0.5, 0.1735], ["C", 0.1667, 0.8333, 0.1735], ["C", 0.0, 0.0, 0.1735], ["C", 0.1667, 0.3333, 0.1735], ["C", 0.3333, 0.6667, 0.1735], ["C", 0.3333, 0.1667, 0.1735], ["C", 0.5, 0.5, 0.1735], ["C", 0.6667, 0.8333, 0.1735], ["C", 0.5, 1.0, 0.1735], ["C", 0.6667, 0.3333, 0.1735], ["C", 0.8333, 0.6667, 0.1735], ["C", 0.8333, 0.1667, 0.1735], ["Si", 1.0, 0.5, 0.2137], ["Si", 0.1667, 0.8333, 0.2137], ["Si", 0.0, 0.0, 0.2137], ["Si", 0.1667, 0.3333, 0.2137], ["Si", 0.3333, 0.6667, 0.2137], ["Si", 0.3333, 0.1667, 0.2137], ["Si", 0.5, 0.5, 0.2137], ["Si", 0.6667, 0.8333, 0.2137], ["Si", 0.5, 1.0, 0.2137], ["Si", 0.6667, 0.3333, 0.2137], ["Si", 0.8333, 0.6667, 0.2137], ["Si", 0.8333, 0.1667, 0.2137], ["C", 0.1667, 0.6667, 0.2271], ["C", 0.3333, 0.0, 0.2271], ["C", 0.1667, 0.1667, 0.2271], ["C", 0.3333, 0.5, 0.2271], ["C", 0.5, 0.8333, 0.2271], ["C", 0.5, 0.3333, 0.2271], ["C", 0.6667, 0.6667, 0.2271], ["C", 0.8333, 0.0, 0.2271], ["C", 0.6667, 0.1667, 0.2271], ["C", 0.8333, 0.5, 0.2271], ["C", 0.0, 0.8333, 0.2271], ["C", 0.0, 0.3333, 0.2271], ["H", 0.1667, 0.6667, 0.2498], ["H", 0.3333, 0.0, 0.2498], ["H", 0.1667, 0.1667, 0.2498], ["H", 0.3333, 0.5, 0.2498], ["H", 0.5, 0.8333, 0.2498], ["H", 0.5, 0.3333, 0.2498], ["H", 0.6667, 0.6667, 0.2498], ["H", 0.8333, 0.0, 0.2498], ["H", 0.6667, 0.1667, 0.2498], ["H", 0.8333, 0.5, 0.2498], ["H", 0.0, 0.8333, 0.2498], ["H", 0.0, 0.3333, 0.2498], ["O", 0.3264, 0.6579, 0.6167], ["Ga", 0.7527, 0.8609, 0.7799], ["O", 0.8276, 0.1853, 0.6159], ["Ga", 0.9731, 0.2358, 0.7778], ["O", 0.3217, 0.9588, 0.8226], ["Ga", 0.4858, 0.0962, 0.6929], ["O", 0.83, 0.0075, 0.8523], ["O", 0.5894, 0.2288, 0.6638], ["O", 0.8392, 0.171, 0.9656], ["O", 0.2928, 0.1618, 0.8668], ["O", 0.1266, 0.6871, 0.6682], ["O", 0.1901, 0.0086, 0.6643], ["Ga", 0.688, 0.7012, 0.7208], ["O", 0.3724, 0.2992, 0.6654], ["O", 0.1828, 0.8421, 0.6165], ["O", 0.849, 0.7535, 0.8747], ["Ga", 0.8357, 0.1812, 0.8394], ["Ga", 0.9732, 0.2359, 0.6449], ["O", 0.0663, 0.948, 0.8307], ["O", 0.0663, 0.1576, 0.6666], ["O", 0.3343, 0.6598, 0.9645], ["Ga", 0.3451, 0.4276, 0.7487], ["O", 0.5735, 0.6261, 0.6718], ["O", 0.2845, 0.3531, 0.712], ["O", 0.7625, 0.7295, 0.7575], ["Ga", 0.5008, 0.1279, 0.812], ["O", 0.9962, 0.2757, 0.8173], ["O", 0.7645, 0.9066, 0.7133], ["Ba", 0.3653, 0.8444, 0.922], ["O", 0.8111, 0.2133, 0.8779], ["O", 0.9008, 0.0526, 0.9153], ["O", 0.374, 0.1396, 0.7162], ["O", 0.6526, 0.3256, 0.6155], ["Ga", 0.4925, 0.3073, 0.6359], ["Ga", 0.2211, 0.1539, 0.693], ["Ba", 0.84, 0.8523, 0.6568], ["O", 0.3462, 0.1705, 0.9655], ["O", 0.4946, 0.507, 0.9643], ["O", 0.8307, 0.6699, 0.6177], ["Ga", 0.5116, 0.1748, 0.9501], ["O", 0.643, 0.1009, 0.8284], ["Ba", 0.8357, 0.5151, 0.6572], ["Ga", 0.7642, 0.0231, 0.8889], ["O", 0.6842, 0.8477, 0.9641], ["O", 0.5013, 0.1115, 0.7727], ["O", 0.0137, 0.5103, 0.6157], ["O", 0.8158, 0.6608, 0.703], ["Ga", 0.9433, 0.0363, 0.7322], ["O", 0.5321, 0.3032, 0.8229], ["Ga", 0.9876, 0.6592, 0.949], ["Ga", 0.1472, 0.9107, 0.7981], ["Ga", 0.1663, 0.1304, 0.6361], ["O", 0.4465, 0.3563, 0.7662], ["O", 0.0049, 0.0058, 0.9657], ["Ga", 0.877, 0.8663, 0.8436], ["Ga", 0.3806, 0.1679, 0.7548], ["O", 0.0001, 0.3943, 0.664], ["O", 0.1554, 0.8191, 0.9633], ["Ba", 0.2732, 0.2787, 0.818], ["O", 0.4799, 0.6194, 0.7363], ["O", 0.2559, 0.7013, 0.749], ["O", 0.4912, 0.4832, 0.6176], ["O", 0.6678, 0.3334, 0.965], ["Ba", 0.0821, 0.7887, 0.7265], ["O", 0.4707, 0.1379, 0.9133], ["O", 0.0048, 0.0037, 0.6156], ["O", 0.0933, 0.0265, 0.7199], ["O", 0.7392, 0.78, 0.8152], ["O", 0.1405, 0.3002, 0.6174], ["Ga", 0.3267, 0.4944, 0.9495], ["O", 0.9255, 0.1927, 0.7217], ["Ba", 0.6743, 0.6801, 0.9226], ["Ga", 0.7606, 0.0751, 0.7008], ["O", 0.817, 0.2601, 0.7713], ["Ba", 0.9914, 0.3609, 0.9225], ["Ba", 0.6235, 0.3066, 0.8735], ["O", 0.6209, 0.0964, 0.7193], ["Ga", 0.4777, 0.6428, 0.637], ["O", 0.9187, 0.04, 0.7718], ["Ba", 0.7424, 0.5346, 0.7955], ["Ga", 0.2239, 0.9791, 0.8559], ["Ga", 0.2457, 0.8735, 0.6532], ["Ba", 0.1131, 0.4689, 0.712], ["O", 0.4107, 0.9293, 0.6739], ["O", 0.2914, 0.4586, 0.9125], ["O", 0.9469, 0.596, 0.9123], ["Ga", 0.849, 0.0153, 0.9524], ["O", 0.3326, 0.172, 0.6148], ["O", 0.1671, 0.3345, 0.9653], ["O", 0.0334, 0.7346, 0.7842], ["O", 0.5052, 0.007, 0.616], ["O", 0.5014, 0.0077, 0.9654], ["Ga", 0.4001, 0.4683, 0.6821], ["Ba", 0.2082, 0.1568, 0.9199], ["Ga", 0.9717, 0.6712, 0.8751], ["O", 0.1628, 0.3694, 0.7666], ["O", 0.6071, 0.9079, 0.7703], ["Ga", 0.1557, 0.5613, 0.6437], ["O", 0.8353, 0.6695, 0.9648], ["O", 0.0, 0.508, 0.9657], ["Ga", 0.652, 0.129, 0.6383], ["O", 0.7659, 0.0859, 0.6631], ["O", 0.3057, 0.5484, 0.6635], ["O", 0.2219, 0.0758, 0.7778], ["O", 0.3936, 0.6435, 0.7982], ["O", 0.9097, 0.5399, 0.8464], ["Ba", 0.5254, 0.8227, 0.8372], ["Ga", 0.4249, 0.7265, 0.7624], ["Ga", 0.655, 0.0991, 0.7583], ["O", 0.6346, 0.8028, 0.6182], ["O", 0.5904, 0.8626, 0.8939], ["O", 0.1685, 0.8195, 0.8776], ["Ba", 0.1233, 0.5715, 0.8032]]}, "definitions": "The barrier for holes is the channel's valence edge less the insulator's, and that for electrons is the insulator's conduction edge less the channel's. By our own rule, the glass's valence edge passes over one filled level for every 20 anions, which in oxides usually puts it 0.2 to 0.7 eV under the highest, and with nitrogen can put it further. Its conduction edge passes over up to as many empty levels that are spread over fewer than ten atoms.", "run_times": ["r²SCAN and HSE06 on the channel's crystal (8 atoms): 8 s on 16 vCPUs (Intel Xeon).", "melt, quench and vibrations of the glass with PET-MAD, 6 runs (113 atoms): 2,467 to 2,678 s each on 4 vCPUs (AMD EPYC).", "r²SCAN relaxation of the glass in the DFT code, 6 runs (113 atoms): 236 to 598 s each on 16 vCPUs (AMD EPYC, Intel Xeon).", "levels of the glass in the DFT code, once with HSE06 and twice with dielectric-dependent PBE0, 6 runs (113 atoms): 511 to 1,018 s each on 16 vCPUs (AMD EPYC, Intel Xeon).", "melt and quench of the insulator on the channel with PET-MAD, 10 runs (281 atoms): 653 to 2,136 s each on 16 vCPUs (AMD EPYC, Intel Xeon).", "r²SCAN relaxation of the stack in the DFT code, 10 runs (377 atoms): 212 to 512 s each on 16 vCPUs (Intel Xeon)."]}